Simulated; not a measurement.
{"material": "amorphous Hf₀.₈Sc₀.₂O₁.₉ on monolayer WSe₂", "family": "amorphous insulators on monolayer channels", "design": {"channel": "WSe2", "host": "Hf", "guest": "Sc", "share": 0.2, "nitrogen": 0}, "what": "one periodic stack of amorphous Hf₀.₈Sc₀.₂O₁.₉ and monolayer WSe₂, with two interfaces", "formula": "Hf32Sc8W12H8O80Se24", "method": "A stack is periodic, with one perfect trigonal prismatic sheet of 12 formula units between the two faces of a film of the insulator. The film was melted and quenched alone by the learned potential PET-MAD, with every mass set to 25 u, and four hydrogens on each face, which extra anions balance (two H₂O in an oxide). Restraints kept it within 21 Å, the anions apart, and each hydrogen on an anion near its face. That potential, with D3's dispersion, laid the sheet on the film and set the stack's height. Then r²SCAN+rVV10 relaxed its atoms for up to about eight steps at Γ, and r²SCAN at one other k-point lined up the sheet and the film's middle by the potentials at their atoms. The insulator's edges are medians over 6 cells of the glass alone, which PET-MAD quenched and r²SCAN relaxed. They are from PBE0 with 1/ε∞ of exact exchange, in one snapshot of PET-MAD's zero-point and 300 K vibrations. The sheet is cut from the 2H crystal, as r²SCAN+rVV10 relaxes that. Its edges are the free sheet's in HSE06, each moved as spin–orbit coupling moves r²SCAN's. The code is our DFT code, but for the crystal, the spin–orbit shifts and the glass's ε∞, which are VASP's.", "check_against_measurements": {"summary": "This method failed its check, against 20 barriers for holes by photoemission on MoS₂ and WS₂ of one or more layers. A change of insulator was 1.31 eV off (root mean square), where 0.5 was allowed and predicting no change gives 1.28. The values were 1.0 eV off, and the worst, one each of TiO₂ and ZnO, 2.5 eV. Three changes of channel on silica were 0.95 eV off, against 0.57. Six conduction edges by internal photoemission were from 0.4 eV too low to 1.4 eV too high. These figures are from before hydrogen was tethered to the anions in the melt. The channel's gap, which the barrier for electrons subtracts, is unchecked, as are the density, the permittivity and the bonds.", "properties": {}}, "caveats": ["The barriers rest on the dipoles of the film's faces, which the potential and the assumed amount of hydrogen set, and the standard errors leave that out. The potential feels no long-range field, and nothing keeps a film unpolarised. So a stack's barriers are for the film's middle, between faces whose own can differ by 2 eV. An insulator that is grown on a sheet may meet it quite differently, and its screening of the sheet's gap isn't included.", "A stack has a gap if r²SCAN gives it over 0.3 eV at its one k-point. The others are averaged in, and the mean is unsound if they are the majority.", "By our own rule, a cell is partly crystallised if its cations' strongest Bragg peak is over half a perfect crystal's. Glassy ones have 0.15 to 0.4 of it, and some lie between.", "The hybrid's gaps of these glasses can miss those of real films by about 2 eV either way. Silica's is 9.9 eV against a measured 8.9 (Afanas'ev and Stesmans, 2000).", "The quick quench leaves defects in some films, such as molecules of water, or silicon with under four anions."], "this_stack": {"electron_barrier_ev": 1.804, "hole_barrier_ev": 2.664, "r2scan_gap_at_one_k_point_ev": 2.292}, "mean_of_all_stacks": {"electron_barrier_ev": 1.656, "hole_barrier_ev": 2.814, "percent_with_a_gap": 100.0}, "partly_crystallised": false, "strongest_bragg_peak_of_the_cations": 0.323, "closest_pair_across_without_hydrogen": {"atoms": "Se–O", "angstrom": 3.14}, "hydrogens_on_no_anion": 0, "quench_ps": 14.1, "structure_from_learned_potential": {"lattice_angstrom": [[11.424, 0.0, 0.0], [-5.712, 9.894, 0.0], [0.0, 0.0, 25.109]], "sites_fractional": [["W", 0.1761, 0.6649, 0.0648], ["Se", 0.8423, 0.331, 0.9994], ["Se", 0.8443, 0.3312, 0.1322], ["W", 0.3432, 0.998, 0.0656], ["Se", 0.0085, 0.664, 0.9991], ["Se", 0.011, 0.6652, 0.1318], ["W", 0.1757, 0.1641, 0.0656], ["Se", 0.8424, 0.8303, 0.9995], ["Se", 0.8433, 0.8313, 0.132], ["W", 0.3439, 0.4979, 0.0651], ["Se", 0.0094, 0.1639, 0.9991], ["Se", 0.0095, 0.1649, 0.1317], ["W", 0.5097, 0.8309, 0.0657], ["Se", 0.1766, 0.4975, 0.9987], ["Se", 0.1774, 0.499, 0.1301], ["W", 0.5094, 0.3298, 0.0668], ["Se", 0.1768, 0.9979, 0.9992], ["Se", 0.1762, 0.9977, 0.1317], ["W", 0.6764, 0.664, 0.0662], ["Se", 0.344, 0.3301, 0.9997], ["Se", 0.3417, 0.3311, 0.1319], ["W", 0.8426, 0.9977, 0.0656], ["Se", 0.511, 0.6646, 0.9995], ["Se", 0.5091, 0.664, 0.132], ["W", 0.6765, 0.1643, 0.0662], ["Se", 0.3438, 0.8319, 0.9991], ["Se", 0.3422, 0.8307, 0.1315], ["W", 0.8438, 0.4976, 0.0664], ["Se", 0.5104, 0.1648, 0.0001], ["Se", 0.5093, 0.1632, 0.1328], ["W", 0.0097, 0.8311, 0.0655], ["Se", 0.6761, 0.4952, 0.0015], ["Se", 0.6768, 0.4978, 0.1327], ["W", 0.0094, 0.3308, 0.065], ["Se", 0.6761, 0.9979, 0.9995], ["Se", 0.6761, 0.9971, 0.1322], ["Hf", 0.8837, 0.6995, 0.7755], ["O", 0.3189, 0.22, 0.5716], ["O", 0.6628, 0.5921, 0.8973], ["Sc", 0.2489, 0.3381, 0.795], ["Hf", 0.362, 0.6604, 0.7926], ["O", 0.2048, 0.409, 0.5172], ["Hf", 0.4322, 0.4359, 0.6835], ["Hf", 0.8692, 0.3434, 0.6455], ["O", 0.3594, 0.5413, 0.2715], ["O", 0.052, 0.431, 0.6868], ["Sc", 0.6645, 0.057, 0.5971], ["O", 0.5171, 0.6472, 0.663], ["Hf", 0.9232, 0.0298, 0.6447], ["O", 0.3385, 0.6174, 0.4558], ["O", 0.7157, 0.101, 0.4048], ["O", 0.0799, 0.3285, 0.7946], ["Hf", 0.7324, 0.3006, 0.483], ["O", 0.4961, 0.3314, 0.8144], ["O", 0.443, 0.627, 0.555], ["O", 0.1556, 0.8446, 0.623], ["O", 0.1827, 0.5948, 0.3679], ["O", 0.4545, 0.4419, 0.4956], ["O", 0.5939, 0.3159, 0.5325], ["O", 0.0701, 0.4242, 0.2464], ["O", 0.8892, 0.0555, 0.4774], ["O", 0.3659, 0.0536, 0.8895], ["O", 0.9455, 0.8705, 0.6079], ["O", 0.9224, 0.5494, 0.6202], ["O", 0.2243, 0.6557, 0.5958], ["O", 0.3734, 0.3031, 0.3963], ["O", 0.6115, 0.2581, 0.3289], ["O", 0.204, 0.1417, 0.8095], ["O", 0.2962, 0.7611, 0.6996], ["O", 0.5207, 0.9962, 0.6715], ["O", 0.5652, 0.1474, 0.7815], ["Hf", 0.3262, 0.6993, 0.524], ["Sc", 0.3445, 0.4089, 0.5641], ["O", 0.8839, 0.3984, 0.8414], ["O", 0.7278, 0.8791, 0.6641], ["Sc", 0.3712, 0.126, 0.8212], ["O", 0.8239, 0.8128, 0.4529], ["O", 0.0392, 0.7647, 0.8241], ["O", 0.3441, 0.8827, 0.4065], ["O", 0.6466, 0.5297, 0.3418], ["Sc", 0.9998, 0.5357, 0.5469], ["O", 0.1242, 0.6401, 0.4844], ["O", 0.6598, 0.1117, 0.5161], ["Sc", 0.9995, 0.4277, 0.767], ["Hf", 0.7907, 0.67, 0.3968], ["O", 0.7273, 0.7056, 0.5511], ["O", 0.7327, 0.7341, 0.7986], ["Sc", 0.1597, 0.8563, 0.4462], ["O", 0.2785, 0.4275, 0.6355], ["O", 0.5403, 0.8154, 0.7589], ["O", 0.9413, 0.3594, 0.471], ["O", 0.5578, 0.5342, 0.7437], ["Hf", 0.8936, 0.9071, 0.5264], ["Hf", 0.635, 0.3331, 0.7517], ["O", 0.7144, 0.7785, 0.3609], ["Hf", 0.0179, 0.2486, 0.5114], ["O", 0.9401, 0.0458, 0.3685], ["Sc", 0.5442, 0.6283, 0.3211], ["Hf", 0.657, 0.7449, 0.7227], ["Hf", 0.1351, 0.1433, 0.3814], ["O", 0.3571, 0.8364, 0.8084], ["O", 0.5248, 0.3113, 0.6857], ["O", 0.9641, 0.3534, 0.5715], ["Hf", 0.1647, 0.4412, 0.313], ["O", 0.1355, 0.2599, 0.4408], ["Hf", 0.608, 0.7572, 0.5958], ["O", 0.5307, 0.4509, 0.6027], ["O", 0.398, 0.5509, 0.3725], ["O", 0.4942, 0.8569, 0.5861], ["Hf", 0.7772, 0.9519, 0.4114], ["O", 0.1366, 0.0851, 0.6531], ["Hf", 0.1398, 0.0691, 0.7328], ["Hf", 0.3478, 0.8714, 0.6288], ["O", 0.165, 0.6017, 0.7917], ["Hf", 0.0027, 0.5143, 0.4136], ["Hf", 0.5655, 0.3463, 0.3852], ["O", 0.9593, 0.0438, 0.7233], ["O", 0.1623, 0.992, 0.402], ["O", 0.362, 0.8875, 0.5076], ["O", 0.7521, 0.5056, 0.7974], ["O", 0.7577, 0.9462, 0.5693], ["O", 0.0846, 0.9192, 0.5141], ["O", 0.3082, 0.9932, 0.753], ["O", 0.5533, 0.1967, 0.439], ["Hf", 0.176, 0.0229, 0.5849], ["Hf", 0.1695, 0.7817, 0.7695], ["O", 0.9761, 0.6802, 0.4047], ["Hf", 0.648, 0.5141, 0.5235], ["O", 0.0285, 0.1088, 0.564], ["O", 0.3761, 0.0496, 0.6009], ["O", 0.5602, 0.8585, 0.4351], ["Hf", 0.9708, 0.7266, 0.6575], ["Hf", 0.5059, 0.2531, 0.6037], ["O", 0.8027, 0.3427, 0.7233], ["O", 0.8267, 0.5012, 0.5134], ["O", 0.6628, 0.5197, 0.4426], ["Hf", 0.5854, 0.5351, 0.8268], ["O", 0.8437, 0.154, 0.6416], ["O", 0.7369, 0.1, 0.2897], ["Hf", 0.2342, 0.5585, 0.6666], ["O", 0.6782, 0.2414, 0.616], ["O", 0.285, 0.2802, 0.7241], ["O", 0.995, 0.6287, 0.7282], ["O", 0.4996, 0.793, 0.3209], ["O", 0.1718, 0.2794, 0.324], ["Hf", 0.7669, 0.2335, 0.3463], ["O", 0.804, 0.6964, 0.6988], ["O", 0.055, 0.8619, 0.7271], ["O", 0.3211, 0.5299, 0.7327], ["Hf", 0.3816, 0.7331, 0.3891], ["Hf", 0.3265, 0.4302, 0.4416], ["O", 0.9708, 0.3753, 0.3515], ["Hf", 0.4798, 0.9647, 0.7483], ["Hf", 0.5157, 0.0037, 0.4559], ["O", 0.7869, 0.3937, 0.4062], ["O", 0.4031, 0.5342, 0.8346], ["H", 0.5647, 0.8862, 0.3123], ["H", 0.357, 0.5677, 0.2352], ["H", 0.074, 0.3786, 0.2149], ["H", 0.7329, 0.1008, 0.2515], ["H", 0.9266, 0.4045, 0.8752], ["H", 0.3485, 0.9648, 0.8987], ["H", 0.7322, 0.6745, 0.9135], ["H", 0.8382, 0.4517, 0.8424]]}, "structure_after_r2scan": {"lattice_angstrom": [[11.424, 0.0, 0.0], [-5.712, 9.894, 0.0], [0.0, 0.0, 25.109]], "sites_fractional": [["W", 0.2086, 0.6136, 0.0711], ["Se", 0.8751, 0.2801, 0.0049], ["Se", 0.8757, 0.2802, 0.1377], ["W", 0.3754, 0.9472, 0.0712], ["Se", 0.042, 0.6133, 0.0044], ["Se", 0.0427, 0.6146, 0.1376], ["W", 0.2088, 0.1136, 0.0708], ["Se", 0.8752, 0.7802, 0.0046], ["Se", 0.8753, 0.7801, 0.1375], ["W", 0.376, 0.4464, 0.0709], ["Se", 0.0419, 0.1133, 0.0043], ["Se", 0.0424, 0.1134, 0.1376], ["W", 0.5418, 0.7803, 0.0716], ["Se", 0.209, 0.4467, 0.0044], ["Se", 0.2097, 0.4467, 0.1369], ["W", 0.5419, 0.2795, 0.0711], ["Se", 0.2084, 0.9464, 0.0045], ["Se", 0.2084, 0.947, 0.1376], ["W", 0.7084, 0.6132, 0.0711], ["Se", 0.3758, 0.2799, 0.0041], ["Se", 0.3753, 0.2797, 0.1376], ["W", 0.8753, 0.9471, 0.0711], ["Se", 0.5416, 0.6143, 0.005], ["Se", 0.5421, 0.6132, 0.1378], ["W", 0.708, 0.1132, 0.0715], ["Se", 0.3756, 0.7805, 0.0047], ["Se", 0.3746, 0.78, 0.1379], ["W", 0.876, 0.4475, 0.0714], ["Se", 0.5423, 0.1133, 0.0046], ["Se", 0.5416, 0.1134, 0.1381], ["W", 0.042, 0.78, 0.071], ["Se", 0.709, 0.4461, 0.0049], ["Se", 0.7085, 0.4466, 0.1377], ["W", 0.0423, 0.2797, 0.071], ["Se", 0.7081, 0.9468, 0.0049], ["Se", 0.7089, 0.9469, 0.138], ["Hf", 0.8765, 0.7072, 0.7725], ["O", 0.3102, 0.2374, 0.5705], ["O", 0.6604, 0.5768, 0.8975], ["Sc", 0.2491, 0.3516, 0.7947], ["Hf", 0.3598, 0.6778, 0.7914], ["O", 0.1994, 0.4404, 0.5144], ["Hf", 0.4268, 0.4492, 0.6813], ["Hf", 0.8619, 0.3584, 0.6456], ["O", 0.3515, 0.5564, 0.2658], ["O", 0.0452, 0.4418, 0.6864], ["Sc", 0.6606, 0.0723, 0.5989], ["O", 0.5213, 0.6576, 0.6608], ["Hf", 0.9198, 0.045, 0.6443], ["O", 0.3524, 0.6435, 0.4509], ["O", 0.7171, 0.1426, 0.4147], ["O", 0.0815, 0.3475, 0.7946], ["Hf", 0.7181, 0.3035, 0.4798], ["O", 0.4841, 0.3437, 0.8118], ["O", 0.4384, 0.643, 0.5534], ["O", 0.1471, 0.8573, 0.6165], ["O", 0.1658, 0.6175, 0.3684], ["O", 0.4412, 0.4528, 0.4926], ["O", 0.5844, 0.328, 0.5292], ["O", 0.0827, 0.4821, 0.2457], ["O", 0.8782, 0.0761, 0.4759], ["O", 0.3668, 0.0777, 0.8918], ["O", 0.9401, 0.8874, 0.6039], ["O", 0.9149, 0.5619, 0.618], ["O", 0.2156, 0.6639, 0.5962], ["O", 0.3602, 0.3218, 0.3915], ["O", 0.6003, 0.2713, 0.3284], ["O", 0.2003, 0.1551, 0.8076], ["O", 0.2916, 0.783, 0.6954], ["O", 0.5037, 0.0251, 0.668], ["O", 0.555, 0.162, 0.7782], ["Hf", 0.2994, 0.6825, 0.5216], ["Sc", 0.336, 0.4244, 0.5623], ["O", 0.881, 0.4142, 0.8406], ["O", 0.7275, 0.8928, 0.6639], ["Sc", 0.3673, 0.1386, 0.8209], ["O", 0.8113, 0.837, 0.448], ["O", 0.0336, 0.7779, 0.82], ["O", 0.3164, 0.8933, 0.4144], ["O", 0.6255, 0.5456, 0.3398], ["Sc", 0.981, 0.5409, 0.544], ["O", 0.1096, 0.6418, 0.4815], ["O", 0.6401, 0.1191, 0.5183], ["Sc", 0.9929, 0.4384, 0.7667], ["Hf", 0.7704, 0.6896, 0.393], ["O", 0.7216, 0.7214, 0.5453], ["O", 0.7239, 0.7416, 0.7973], ["Sc", 0.1258, 0.8716, 0.4373], ["O", 0.2755, 0.4494, 0.634], ["O", 0.5336, 0.8308, 0.7548], ["O", 0.9297, 0.3731, 0.4692], ["O", 0.5568, 0.5385, 0.7417], ["Hf", 0.8834, 0.9246, 0.5234], ["Hf", 0.6228, 0.3481, 0.7488], ["O", 0.6929, 0.7978, 0.3581], ["Hf", 0.0101, 0.2662, 0.5098], ["O", 0.9237, 0.0736, 0.3654], ["Sc", 0.5231, 0.644, 0.3167], ["Hf", 0.651, 0.7559, 0.7213], ["Hf", 0.1198, 0.1673, 0.3764], ["O", 0.3497, 0.8515, 0.8054], ["O", 0.5137, 0.3211, 0.6817], ["O", 0.9525, 0.3618, 0.5694], ["Hf", 0.165, 0.4718, 0.3123], ["O", 0.1278, 0.2791, 0.4395], ["Hf", 0.6057, 0.7721, 0.595], ["O", 0.5243, 0.4642, 0.5982], ["O", 0.3633, 0.5604, 0.3642], ["O", 0.505, 0.8742, 0.5967], ["Hf", 0.764, 0.9769, 0.4096], ["O", 0.1325, 0.0973, 0.6505], ["Hf", 0.1403, 0.0835, 0.7307], ["Hf", 0.3415, 0.8865, 0.6209], ["O", 0.1626, 0.6159, 0.7841], ["Hf", 0.9852, 0.5297, 0.4124], ["Hf", 0.5537, 0.3612, 0.3837], ["O", 0.9584, 0.0565, 0.7224], ["O", 0.1374, 0.007, 0.3908], ["O", 0.3658, 0.8801, 0.5176], ["O", 0.7463, 0.5156, 0.796], ["O", 0.7564, 0.9644, 0.5691], ["O", 0.0747, 0.9381, 0.5076], ["O", 0.2994, 0.0099, 0.7518], ["O", 0.5308, 0.2052, 0.4387], ["Hf", 0.1671, 0.0382, 0.5808], ["Hf", 0.164, 0.796, 0.7652], ["O", 0.9556, 0.6962, 0.4023], ["Hf", 0.6366, 0.5259, 0.5208], ["O", 0.0254, 0.128, 0.5608], ["O", 0.3669, 0.0628, 0.5912], ["O", 0.5493, 0.8914, 0.4258], ["Hf", 0.9661, 0.743, 0.6542], ["Hf", 0.498, 0.2644, 0.6005], ["O", 0.7925, 0.3579, 0.7215], ["O", 0.8137, 0.5106, 0.5088], ["O", 0.6497, 0.54, 0.4397], ["Hf", 0.5818, 0.5467, 0.8268], ["O", 0.8393, 0.1696, 0.643], ["O", 0.7164, 0.0898, 0.3027], ["Hf", 0.2269, 0.5754, 0.6676], ["O", 0.6745, 0.2595, 0.6138], ["O", 0.2767, 0.2952, 0.7217], ["O", 0.9869, 0.6406, 0.7248], ["O", 0.4766, 0.8078, 0.3179], ["O", 0.15, 0.2974, 0.3186], ["Hf", 0.7562, 0.2499, 0.3485], ["O", 0.8004, 0.7127, 0.6966], ["O", 0.053, 0.8746, 0.7214], ["O", 0.3281, 0.5523, 0.7305], ["Hf", 0.3648, 0.7552, 0.3872], ["Hf", 0.3184, 0.4481, 0.4379], ["O", 0.9581, 0.393, 0.35], ["Hf", 0.4701, 0.9794, 0.7437], ["Hf", 0.4941, 0.0134, 0.4611], ["O", 0.7694, 0.4076, 0.4049], ["O", 0.4041, 0.5534, 0.8332], ["H", 0.5505, 0.8994, 0.3102], ["H", 0.3395, 0.563, 0.2282], ["H", 0.003, 0.4151, 0.2276], ["H", 0.7821, 0.0726, 0.2862], ["H", 0.9063, 0.4047, 0.8763], ["H", 0.3451, 0.988, 0.9019], ["H", 0.7371, 0.6387, 0.9183], ["H", 0.8258, 0.4582, 0.8409]]}, "definitions": "The barrier for holes is the channel's valence edge less the insulator's, and that for electrons is the insulator's conduction edge less the channel's. By our own rule, the glass's valence edge passes over one filled level for every 20 anions, which in oxides usually puts it 0.2 to 0.7 eV under the highest, and with nitrogen can put it further. Its conduction edge passes over up to as many empty levels that are spread over fewer than ten atoms.", "run_times": ["r²SCAN and HSE06 on the channel in our DFT code, 2 runs (3 to 12 atoms): 24 to 45 s each on 16 vCPUs (AMD EPYC, Intel Xeon).", "melt, quench and vibrations of the glass with PET-MAD, 6 runs (87 atoms): 2,039 to 2,196 s each on 4 vCPUs (AMD EPYC).", "r²SCAN relaxation of the glass in our DFT code, 6 runs (87 atoms): 123 to 295 s each on 16 vCPUs (AMD EPYC, Intel Xeon).", "levels of the glass in our DFT code, once with HSE06 and twice with dielectric-dependent PBE0, 6 runs (87 atoms): 292 to 955 s each on 16 vCPUs (AMD EPYC, Intel Xeon).", "melt and quench of the film with PET-MAD, 16 runs (128 atoms): 948 to 3,147 s each on 4 vCPUs (AMD EPYC, Intel Xeon).", "relaxation of the sheet on the film with PET-MAD and D3, 16 runs (164 atoms): 314 to 752 s each on 4 vCPUs (AMD EPYC, Intel Xeon).", "r²SCAN+rVV10 relaxation of the stack in our DFT code, 16 runs (164 atoms): 110 to 326 s each on 16 vCPUs (AMD EPYC, Intel Xeon)."]}